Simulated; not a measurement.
{"formula": "Ba3Cu3Sc4O12", "space_group": "I4/mcm", "property": "surface energy and band edges", "of": {"face": "(1 1 0)", "terminations": ["Cu, with 8 O at 0.24 Å beneath it as cut", "Ba2Cu4O4, with Cu at 1.76 Å beneath it as cut"]}, "method": {"name": "r²SCAN on a slab", "program": "dft"}, "notes": ["The slab's two sides differ, so its energy and stress are their means, and any pair of numbers is in the order of the terminations.", "The slab is bare and stoichiometric. A learned potential (PET-OMat) chose its cut.", "The remaining notes are on the crystal's structure and ground state.", "r²SCAN can choose the wrong magnetic order, or give one to a crystal that really has none."], "caution": "Some of these results are doubtful; see the notes after them.", "structure": {"cell": {"a": 11.912, "c": 8.38}, "sites": [["Ba", "4c", 0, 0, 0], ["Ba", "8h", 0.223, 0.723, 0], ["Cu", "4b", 0, 0.5, 0.25], ["Cu", "8h", 0.3957, 0.8957, 0], ["Sc", "16j", 0.2416, 0, 0.25], ["O", "16i", 0.1277, 0.1277, 0.25], ["O", "16k", 0.0018, 0.264, 0], ["O", "16l", 0.1155, 0.6155, 0.2695]], "relaxed_in": "r²SCAN", "starting_structure": "a calculated one from the Materials Project", "slab": {"atoms": 132, "thickness_A": 25.3, "surface_cell": {"a": 8.38, "b": 9.41, "gamma": 63.6}}}, "values": {"mean_surface_energy_J_per_m2": null, "ionisation_energy_eV": null, "electron_affinity_eV": null}, "ground_state": {"method": "r²SCAN", "program": "dft", "energy_above_hull_meV_per_atom": 0, "magnetic_order": "ferromagnetic", "kind_of_order_is_decided_in_this_method": false}, "notes_on_the_results": {"notes": ["As cut, the slab has an electric field inside, from a polar cut or from charge that passes between its sides, and it wasn't relaxed. Another termination of this face needn't have one. Such a field tilts a slab's levels, and makes its energy depend on its thickness. So its figures are unreliable, and none is given as a value.", "The cut breaks 11.3 Ba–O (2.68 to 3.31 Å), 5.7 Cu–O (1.95 to 1.99 Å) and 5.7 Sc–O (2.19 Å) bonds per nm², besides 2.8 Cu–Cu (2.73 Å) contacts, for the two new faces together.", "The remaining notes are on the crystal's structure and ground state.", "The magnetic order is undecided, since the lowest states are too close to rank with confidence.", "The gap depends on the order: in r²SCAN and on the same k-points, another state, with opposed spins and no net moment, has a gap that is 0.18 eV wider.", "Without a U, the gap in r²SCAN of a compound with moments on an open d shell can be several times too narrow."], "on_the_method": {"known_error": "None applies, since it gives no value."}}, "run_times": {"this_property": ["The learned potential PET-OMat, first guess at the structure, which DFT may not use (44 atoms): 12 s on 4 vCPUs (AMD EPYC).", "The learned potential PET-OMat, screening and relaxations of candidate slabs, 6 runs: from 8 s (at most 96 atoms) to 7.9 min (at most 200 atoms, 9 faces) on 16 vCPUs (AMD EPYC), summing to 16 min.", "r²SCAN single point, 28 runs (spin-polarised): from 13 s (44 atoms, 3×3×3 k-mesh) to 24 min (132 atoms, 35 k-points, cell with vacuum) on 16 vCPUs, summing to 3.2 h.", "r²SCAN single point, 3 runs (spin-polarised): from 8.7 min (44 atoms, 400 k-points) to 36 min (132 atoms, 36 k-points, cell with vacuum) on 32 vCPUs (Intel Xeon), summing to 75 min.", "r²SCAN relaxation in a fixed cell, 7 runs (spin-polarised, cell with vacuum): from 2.5 min (88 atoms, 4 k-points, 6 steps) to 38 min (132 atoms, 9 k-points, 9 steps) on 16 vCPUs (Intel Xeon), summing to 89 min.", "r²SCAN single point with band energies, 4 runs (spin-polarised): from 23 s (44 atoms, 3×3×3 k-mesh, bands at 1 k-point) to 20 min (132 atoms, 12 k-points, bands at 17 k-points, cell with vacuum) on 16 vCPUs (Intel Xeon), summing to 55 min.", "HSE06 single point with band energies (44 atoms, 3×3×3 k-mesh, bands at 1 k-point, spin-polarised): 46 s on 32 vCPUs (AMD EPYC).", "HSE06 single point, 3 runs (88 atoms, spin-polarised, cell with vacuum): from 10 min (4 k-points) to 27 min (6 k-points) on 16 vCPUs, summing to 56 min.", "Together these used 149 vCPU-hours.", "These runs were for 7 cuts of its faces together."]}}